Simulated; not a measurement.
{"formula": "Ta2WMo6", "space_group": "C2/m", "property": "optical response and colour of a metal", "method": {"name": "r²SCAN", "program": "dft", "known_error": "In our tests on 21 metals, its reflectance near 633 nm missed the measured one by 4 percentage points in the median, but by 19 to 28 in copper, TiN and AuAl₂, and in an earlier test by 38 in VN."}, "notes": ["The spectrum is that of independent particles, without local fields or spin–orbit coupling. The free electrons' damping isn't calculated, but taken as 0.1 eV. The transitions between bands are smeared by 0.1 eV, and their lifetimes, which would smooth peaks and dips, are left out.", "A reflectance is a flat surface's at normal incidence, and the colour is that of its mirror reflection in daylight. They and ε are means over polarisations. The film is free-standing and has that mean ε, and the sunlight is AM1.5G. The sphere is far smaller than the wavelength, and a value for a range is a mean over photon energy.", "The lowest plasmon is taken as the first energy at which ε₁ rises through zero with an ε₂ under 2, or under 5 if that zero is sharp. The strongest peak of energy loss can lie far higher. Over 8 eV ε₁ often grazes zero, so the plasmon can be many eV wide, and another zero could have counted. Its energy hasn't been tested against measurement."], "structure": {"cell": {"a": 13.158, "b": 4.489, "c": 5.276, "beta": 111.39}, "sites": [["Ta", "4i", 0.1132, 0, 0.5595], ["W", "2a", 0, 0, 0], ["Mo", "4i", 0.2226, 0, 0.117], ["Mo", "4i", 0.3338, 0, 0.6711], ["Mo", "4i", 0.4457, 0, 0.2221]], "relaxed_in": "r²SCAN", "starting_structure": "a calculated one from the Alexandria database"}, "values": {"unscreened_plasma_energy_of_free_electrons_eV": 6.87, "least_unscreened_plasma_energy_over_polarisations_eV": 6.77, "polarisation_of_plasmon_and_onset": "none, as they are those of the mean ε", "lowest_plasmon_eV": 10.89, "interband_onset_eV": null, "reflectance_percent": {"450 nm": 59, "550 nm": 58, "633 nm": 60, "650 nm": 61}, "permittivity_at_633_nm": {"ε1": -1.3, "ε2": 29}, "interband_ε2": {"0.5 eV": 49, "0.75 eV": 31, "1 eV": 37, "1.25 eV": 35, "1.5 eV": 33, "2 eV": 28, "3 eV": 22, "5 eV": 21}, "plasmonic_quality_−ε1/ε2_at_633_nm": 0.05, "colour_CIELAB": {"L*": 81, "a*": 1, "b*": 0, "C*": 1}, "sunlight_absorbed_by_an_opaque_piece_percent": 34, "daylight_through_a_10_nm_film_percent": 15, "width_of_hyperbolic_range_eV": 0.0, "absorption_of_a_small_sphere_in_water_um2_per_um3": {"400 to 700 nm": 10, "700 to 1350 nm": 3.9}, "mean_interband_ε2_from_800_to_2500_nm": 35}, "ground_state": {"method": "r²SCAN", "program": "dft", "energy_above_hull_meV_per_atom": 28, "magnetic_order": "none"}, "notes_on_the_results": {"notes": ["The free electrons' plasma energy is 6.87 eV (7.0 along b, 6.9 nearly perpendicular to the bc plane and 6.8 at 4° from c). The mean ε₁ first rises through zero at 2.18 eV, but with an ε₂ of 27 that is too damped to count as a plasmon. The lowest zero that is sharp, or has little loss, is the plasmon at 10.89 eV.", "The mean ε₂ of the transitions between bands is already over 1 at 0.3 eV, the lowest energy that is looked at, so no onset is given. A clear window, in which it stays under 1 just above the plasmon, is looked for only where the plasmon lies under 5 eV.", "The absorption of a small sphere of it in water has no strong, clear peak between 0.5 and 5 eV, but rises to 24 μm² per μm³ by 5 eV. The sphere's plasmon needs ε₁ near −3.5 and a small ε₂.", "From 1.98 eV to 2.64 eV, ε₁ is negative for one polarisation and positive for another, and that is the widest of several such stretches. But to count as hyperbolic it has to be larger in size than ε₂ in both, and no such range is 0.05 eV wide. Within that stretch it comes nearest at 2.22 eV, where ε is −1.6 + 27i along b and 1.6 + 26i at 47° from c."]}, "run_times": {"this_property": ["r²SCAN single point with independent-particle optics (9 atoms, 420 k-points, 210-point k-mesh for the optics, 153 bands, k·p interpolation between the k-points): 2.1 min on 4 vCPUs (AMD EPYC)."]}}